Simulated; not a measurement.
{"series": "Ions by the loss of X from TaCl3X (X doubly bound), in the gas", "what_changes": "the ligand X", "about": "These values are gathered from the members' own records, and the series may have further members that aren't given here. A pair of members is compared in the methods that have both. The methods disagree on it if two put it in opposite orders, each by more than any stated margin, and it's otherwise too close to tell if one is within that margin. Signs are counted likewise. A percentage is null where the mean size is within the margin. Agreement between methods doesn't show that they're right.", "quantities": [{"quantity": "the threshold at 0 K of dissociative attachment, with the electron on what is lost, in eV", "methods_and_checks": ["A threshold is the least energy that an electron has to bring for the parts at rest, with no barrier or resonance calculated, and a negative one means that the step gives out energy. Single points in PySCF, in a triple-zeta basis with diffuse functions (quadruple zeta for CCSD(T)), on ωB97X-D3(BJ) structures, with a shared spin–orbit shift and, unless the value is vertical, zero-point energy. A member may never have been made. Each ion has the lowest form that any start reached. Other isomers weren't searched for, and may lie lower. Thresholds of attachment aren't checked against measurements."], "members": [{"member": "e⁻ + TaOCl3 → TaCl3 + O⁻ (X = O)", "note": "The methods disagree on the spin of TaCl3: the triplet is lower in PBE0-D3(BJ), by up to 0.03 eV. The relaxed TaCl3 is taken as the singlet in every method. In ωB97M-V, TaCl3 is a mixture of spins (⟨S²⟩ is 0.43, against 0.00 for a pure singlet), and no energy is corrected for that.", "ωB97M-V": 6.44, "PBE0-D3(BJ)": 6.63, "r²SCAN-D4": 6.77, "B2GP-PLYP-D3(BJ)": 6.95, "CCSD(T)": 6.78}, {"member": "e⁻ + Ta(NEt)Cl3 → TaCl3 + NEt⁻ (X = NEt, ethylimido)", "note": "The methods disagree on the spin of TaCl3: the triplet is lower in PBE0-D3(BJ), by up to 0.03 eV. The relaxed TaCl3 is taken as the singlet in every method. ωB97M-V is 0.36 eV from CCSD(T) for this value, so the main value is unsure. Its own record has more doubts.", "ωB97M-V": 5.72, "PBE0-D3(BJ)": 5.87, "r²SCAN-D4": 5.75, "B2GP-PLYP-D3(BJ)": 6.29, "CCSD(T)": 6.09}, {"member": "e⁻ + Ta(NtBu)Cl3 → TaCl3 + NtBu⁻ (X = NtBu, tert-butylimido)", "note": "The methods disagree on the spin of TaCl3: the triplet is lower in PBE0-D3(BJ), by up to 0.03 eV. The relaxed TaCl3 is taken as the singlet in every method. In ωB97M-V, TaCl3 is a mixture of spins (⟨S²⟩ is 0.43, against 0.00 for a pure singlet), and no energy is corrected for that.", "ωB97M-V": 5.77, "PBE0-D3(BJ)": 5.97, "r²SCAN-D4": 5.85, "B2GP-PLYP-D3(BJ)": 6.4}], "agreement": {"margin": 0.05, "all methods": {"on_each_member's_sign": {"agree": 3, "disagree": 0}, "on_each_pair's_order": {"agree": 2, "disagree": 0, "too_close_to_tell": 1}}, "PBE0-D3(BJ) against ωB97M-V": {"on_each_member's_sign": {"agree": 3, "disagree": 0}, "on_each_pair's_order": {"agree": 2, "disagree": 0, "too_close_to_tell": 1}, "mean_difference": 0.18, "mean_absolute_difference_as_percent_of_the_mean_size": 3.0, "mean_absolute_difference_in_changes_between_members_as_percent_of_their_mean_size": 6.9}, "r²SCAN-D4 against ωB97M-V": {"on_each_member's_sign": {"agree": 3, "disagree": 0}, "on_each_pair's_order": {"agree": 2, "disagree": 0, "too_close_to_tell": 1}, "mean_difference": 0.147, "mean_absolute_difference_as_percent_of_the_mean_size": 2.5, "mean_absolute_difference_in_changes_between_members_as_percent_of_their_mean_size": 41.7}, "B2GP-PLYP-D3(BJ) against ωB97M-V": {"on_each_member's_sign": {"agree": 3, "disagree": 0}, "on_each_pair's_order": {"agree": 2, "disagree": 0, "too_close_to_tell": 1}, "mean_difference": 0.57, "mean_absolute_difference_as_percent_of_the_mean_size": 9.5, "mean_absolute_difference_in_changes_between_members_as_percent_of_their_mean_size": 16.7}, "CCSD(T) against ωB97M-V": {"on_each_member's_sign": {"agree": 2, "disagree": 0}, "on_each_pair's_order": {"agree": 1, "disagree": 0}, "mean_difference": 0.355, "mean_absolute_difference_as_percent_of_the_mean_size": 5.8, "mean_absolute_difference_in_changes_between_members_as_percent_of_their_mean_size": 4.2}}}, {"quantity": "the threshold at 0 K of dissociative ionisation, in eV", "methods_and_checks": ["A threshold is the least energy that an electron has to bring for the parts at rest, with no barrier or resonance calculated, and a negative one means that the step gives out energy. Single points in PySCF, in a triple-zeta basis with diffuse functions (quadruple zeta for CCSD(T)), on ωB97X-D3(BJ) structures, with a shared spin–orbit shift and, unless the value is vertical, zero-point energy. A member may never have been made. Each ion has the lowest form that any start reached. Other isomers weren't searched for, and may lie lower. The check that follows covers only the members that are marked as within it. On 16 measured thresholds of dissociative ionisation (of halomethanes, three hydrides and three carbonyls), ωB97M-V is off by a mean of 0.25 eV (2.1%), which passes the limit of 3% that was set beforehand, as do its trends."], "members": [{"member": "e⁻ + TaOCl3 → TaCl3⁺ + O + 2 e⁻ (X = O)", "ωB97M-V": 15.6, "PBE0-D3(BJ)": 15.51, "r²SCAN-D4": 15.74, "B2GP-PLYP-D3(BJ)": 15.82, "CCSD(T)": 15.77}, {"member": "e⁻ + Ta(NEt)Cl3 → TaCl3⁺ + NEt + 2 e⁻ (X = NEt, ethylimido)", "ωB97M-V": 13.63, "PBE0-D3(BJ)": 13.59, "r²SCAN-D4": 13.52, "B2GP-PLYP-D3(BJ)": 14.0, "CCSD(T)": 13.89}, {"member": "e⁻ + Ta(NtBu)Cl3 → TaCl3⁺ + NtBu + 2 e⁻ (X = NtBu, tert-butylimido)", "ωB97M-V": 13.74, "PBE0-D3(BJ)": 13.69, "r²SCAN-D4": 13.62, "B2GP-PLYP-D3(BJ)": 14.15}], "agreement": {"margin": 0.05, "all methods": {"on_each_member's_sign": {"agree": 3, "disagree": 0}, "on_each_pair's_order": {"agree": 3, "disagree": 0}}, "PBE0-D3(BJ) against ωB97M-V": {"on_each_member's_sign": {"agree": 3, "disagree": 0}, "on_each_pair's_order": {"agree": 3, "disagree": 0}, "mean_difference": -0.06, "mean_absolute_difference_as_percent_of_the_mean_size": 0.4, "mean_absolute_difference_in_changes_between_members_as_percent_of_their_mean_size": 2.5}, "r²SCAN-D4 against ωB97M-V": {"on_each_member's_sign": {"agree": 3, "disagree": 0}, "on_each_pair's_order": {"agree": 3, "disagree": 0}, "mean_difference": -0.03, "mean_absolute_difference_as_percent_of_the_mean_size": 0.9, "mean_absolute_difference_in_changes_between_members_as_percent_of_their_mean_size": 13.2}, "B2GP-PLYP-D3(BJ) against ωB97M-V": {"on_each_member's_sign": {"agree": 3, "disagree": 0}, "on_each_pair's_order": {"agree": 3, "disagree": 0}, "mean_difference": 0.333, "mean_absolute_difference_as_percent_of_the_mean_size": 2.3, "mean_absolute_difference_in_changes_between_members_as_percent_of_their_mean_size": 9.6}, "CCSD(T) against ωB97M-V": {"on_each_member's_sign": {"agree": 2, "disagree": 0}, "on_each_pair's_order": {"agree": 1, "disagree": 0}, "mean_difference": 0.215, "mean_absolute_difference_as_percent_of_the_mean_size": 1.5, "mean_absolute_difference_in_changes_between_members_as_percent_of_their_mean_size": 4.6}}}, {"quantity": "the threshold at 0 K of dissociative attachment, with the electron on what remains, in eV", "methods_and_checks": ["A threshold is the least energy that an electron has to bring for the parts at rest, with no barrier or resonance calculated, and a negative one means that the step gives out energy. Single points in PySCF, in a triple-zeta basis with diffuse functions (quadruple zeta for CCSD(T)), on ωB97X-D3(BJ) structures, with a shared spin–orbit shift and, unless the value is vertical, zero-point energy. A member may never have been made. Each ion has the lowest form that any start reached. Other isomers weren't searched for, and may lie lower. Thresholds of attachment aren't checked against measurements."], "members": [{"member": "e⁻ + TaOCl3 → TaCl3⁻ + O (X = O)", "note": "CCSD(T) is unsure, since its triples move it by 0.66 eV for this value. The doublet of TaCl3⁻ lies too close to its quartet to be sure of its spin.", "ωB97M-V": 6.64, "PBE0-D3(BJ)": 6.58, "r²SCAN-D4": 6.97, "B2GP-PLYP-D3(BJ)": 7.08, "CCSD(T)": 6.87}, {"member": "e⁻ + Ta(NEt)Cl3 → TaCl3⁻ + NEt (X = NEt, ethylimido)", "note": "The doublet of TaCl3⁻ lies too close to its quartet to be sure of its spin.", "ωB97M-V": 4.67, "PBE0-D3(BJ)": 4.65, "r²SCAN-D4": 4.75, "B2GP-PLYP-D3(BJ)": 5.26, "CCSD(T)": 5.0}, {"member": "e⁻ + Ta(NtBu)Cl3 → TaCl3⁻ + NtBu (X = NtBu, tert-butylimido)", "note": "The doublet of TaCl3⁻ lies too close to its quartet to be sure of its spin.", "ωB97M-V": 4.78, "PBE0-D3(BJ)": 4.76, "r²SCAN-D4": 4.85, "B2GP-PLYP-D3(BJ)": 5.41}], "agreement": {"margin": 0.05, "all methods": {"on_each_member's_sign": {"agree": 3, "disagree": 0}, "on_each_pair's_order": {"agree": 3, "disagree": 0}}, "PBE0-D3(BJ) against ωB97M-V": {"on_each_member's_sign": {"agree": 3, "disagree": 0}, "on_each_pair's_order": {"agree": 3, "disagree": 0}, "mean_difference": -0.0333, "mean_absolute_difference_as_percent_of_the_mean_size": 0.6, "mean_absolute_difference_in_changes_between_members_as_percent_of_their_mean_size": 2.0}, "r²SCAN-D4 against ωB97M-V": {"on_each_member's_sign": {"agree": 3, "disagree": 0}, "on_each_pair's_order": {"agree": 3, "disagree": 0}, "mean_difference": 0.16, "mean_absolute_difference_as_percent_of_the_mean_size": 3.0, "mean_absolute_difference_in_changes_between_members_as_percent_of_their_mean_size": 13.2}, "B2GP-PLYP-D3(BJ) against ωB97M-V": {"on_each_member's_sign": {"agree": 3, "disagree": 0}, "on_each_pair's_order": {"agree": 3, "disagree": 0}, "mean_difference": 0.553, "mean_absolute_difference_as_percent_of_the_mean_size": 10.3, "mean_absolute_difference_in_changes_between_members_as_percent_of_their_mean_size": 9.6}, "CCSD(T) against ωB97M-V": {"on_each_member's_sign": {"agree": 2, "disagree": 0}, "on_each_pair's_order": {"agree": 1, "disagree": 0}, "mean_difference": 0.28, "mean_absolute_difference_as_percent_of_the_mean_size": 5.0, "mean_absolute_difference_in_changes_between_members_as_percent_of_their_mean_size": 5.1}}}]}